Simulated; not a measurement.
{"formula": "V4GeAsN2", "space_group": "P-6m2", "property": "optical response and colour of a metal", "method": {"name": "r²SCAN", "program": "dft", "known_error": "In our tests on 21 metals, its reflectance near 633 nm missed the measured one by 4 percentage points in the median, but by 19 to 28 in copper, TiN and AuAl₂, and in an earlier test by 38 in VN."}, "notes": ["The spectrum is that of independent particles, without local fields or spin–orbit coupling. The free electrons' damping isn't calculated, but taken as 0.1 eV. The transitions between bands are smeared by 0.1 eV, and their lifetimes, which would smooth peaks and dips, are left out.", "A reflectance is a flat surface's at normal incidence, and the colour is that of its mirror reflection in daylight. They and ε are means over polarisations. The film is free-standing and has that mean ε, and the sunlight is AM1.5G. The sphere is far smaller than the wavelength, and a value for a range is a mean over photon energy.", "These are the figures of the magnetic order that is given, and can change much with that order. The plasma energy and colour can be far off if the moments are false.", "The lowest plasmon is taken as the first energy at which ε₁ rises through zero with an ε₂ under 2, or under 5 if that zero is sharp. The strongest peak of energy loss can lie far higher. Over 8 eV ε₁ often grazes zero, so the plasmon can be many eV wide, and another zero could have counted. Its energy hasn't been tested against measurement.", "The remaining notes are on the crystal's structure and ground state.", "r²SCAN can give a metal moments that are too large, or that the real one lacks, and can choose the wrong order."], "structure": {"cell": {"a": 3.052, "c": 11.802}, "sites": [["V", "2g", 0, 0, 0.3425], ["V", "2h", "1/3", "2/3", 0.1695], ["Ge", "1a", 0, 0, 0], ["As", "1d", "1/3", "2/3", 0.5], ["N", "2i", "2/3", "1/3", 0.255]], "relaxed_in": "r²SCAN", "starting_structure": "a calculated one from the Open Quantum Materials Database"}, "values": {"unscreened_plasma_energy_of_free_electrons_eV": 3.35, "least_unscreened_plasma_energy_over_polarisations_eV": 2.97, "polarisation_of_plasmon_and_onset": "across c", "lowest_plasmon_eV": 17.97, "interband_onset_eV": null, "reflectance_percent": {"450 nm": 48, "550 nm": 55, "633 nm": 57, "650 nm": 58}, "permittivity_at_633_nm": {"ε1": -3.0, "ε2": 22}, "interband_ε2": {"0.5 eV": 47, "0.75 eV": 43, "1 eV": 43, "1.25 eV": 41, "1.5 eV": 35, "2 eV": 21, "3 eV": 13, "5 eV": 10}, "plasmonic_quality_−ε1/ε2_at_633_nm": 0.14, "colour_CIELAB": {"L*": 79, "a*": -1, "b*": 6, "C*": 6}, "sunlight_absorbed_by_an_opaque_piece_percent": 41, "daylight_through_a_10_nm_film_percent": 23, "width_of_hyperbolic_range_eV": 0.0, "absorption_of_a_small_sphere_in_water_um2_per_um3": {"400 to 700 nm": 15, "700 to 1350 nm": 4.0}, "mean_interband_ε2_from_800_to_2500_nm": 42}, "ground_state": {"method": "r²SCAN", "program": "dft", "energy_above_hull_meV_per_atom": 103, "magnetic_order": "ferrimagnetic"}, "notes_on_the_results": {"notes": ["The free electrons' plasma energy is 3.35 eV (3.5 across c and 3.0 along c). The plasmon is given for light polarised across c, where the crystal conducts best. That polarisation's ε₁ first rises through zero at 0.72 eV, but with an ε₂ of 42 that is too damped to count as a plasmon. The lowest zero that is sharp, or has little loss, is the plasmon at 17.97 eV.", "For light polarised across c, the ε₂ of the transitions between bands is already over 1 at 0.3 eV, the lowest energy that is looked at, so no onset is given. A clear window, in which it stays under 1 just above the plasmon, is looked for only where the plasmon lies under 5 eV.", "At 633 nm, by axis, ε is 0.84 + 20i across c and −11 + 26i along c. Depending on the polarisation, it reflects 53% across c and 66% along c, a contrast of 13 points.", "The absorption of a small sphere of it in water has no strong, clear peak between 0.5 and 5 eV, but rises to 44 μm² per μm³ by 5 eV. The sphere's plasmon needs ε₁ near −3.5 and a small ε₂.", "From 4.42 eV to 5.38 eV, ε₁ is negative for one polarisation and positive for another, and that is the widest of several such stretches. But to count as hyperbolic it has to be larger in size than ε₂ in both, and no such range is 0.05 eV wide. Within that stretch it comes nearest at 5.22 eV, where ε is −2.1 + 10i across c and 2.8 + 13i along c."]}, "run_times": {"this_property": ["r²SCAN single point with independent-particle optics (8 atoms, 1,280 k-points, 99 bands, k·p interpolation between the k-points, spin-polarised): 3.1 min on 4 vCPUs (AMD EPYC)."]}}